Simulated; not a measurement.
{"formula": "Cs2TiP4O13", "space_group": "P-1", "property": "refractive index and optical absorption", "method": {"name": "r²SCAN by independent particles, moved to HSE06's gap, without excitons, local fields, phonons or spin–orbit coupling", "program": "dft", "known_error": "In our tests on 54 crystals with direct gaps over 1.2 eV, it missed the refractive index measured below the gap by 3% on average, while Abbe numbers were about a quarter too high, and absorption near the edge was often only half the measured."}, "notes": ["The onsets share the error of HSE06's gap. In our tests on 35 oxides of early transition metals to which it gave over 4 eV, HSE06's gap was always wider than the measured one, mostly an edge of absorption, by 1.0 eV on average.", "The remaining notes are on the crystal's structure and ground state.", "In a wide-gap oxide of Ti, V, Nb, Ta, Mo or W, the gap in r²SCAN is typically 0 to 15% below the measured edge of absorption, by our tests."], "values": {"refractive_index_at_long_wavelengths": 1.65, "electronic_permittivity": 2.72, "refractive_index_at_589_nm": 1.67, "refractive_index_at_589_nm_by_polarisation": {"at 47° from b": 1.64, "at 38° from c": 1.67, "at 34° from a": 1.71}, "birefringence_at_long_wavelengths": 0.055, "birefringence_at_589_nm": 0.065, "abbe_number": 36, "onset_of_direct_absorption_at_1_per_μm_eV": 4.59, "onset_above_band_gap_eV": 0.04, "onset_of_direct_absorption_at_10_per_μm_eV": 4.7, "direct_absorption_at_589_nm_per_μm": 0, "efficiency_of_an_ideal_solar_cell_0.5_μm_thick_by_direct_absorption_percent": 0.0}, "structure": {"cell": {"a": 5.151, "b": 8.012, "c": 15.839, "alpha": 84.51, "beta": 84.09, "gamma": 80.34}, "sites": [["Cs", "2i", 0.1771, 0.2449, 0.4886], ["Cs", "2i", 0.231, 0.1977, 0.9702], ["Ti", "2i", 0.0543, 0.4363, 0.2398], ["P", "2i", 0.1663, 0.9114, 0.695], ["P", "2i", 0.1845, 0.8207, 0.2134], ["P", "2i", 0.3768, 0.7272, 0.8511], ["P", "2i", 0.4793, 0.5939, 0.3367], ["O", "2i", 0.0134, 0.0981, 0.711], ["O", "2i", 0.0387, 0.2078, 0.2917], ["O", "2i", 0.0644, 0.6692, 0.1925], ["O", "2i", 0.2118, 0.5925, 0.8328], ["O", "2i", 0.2245, 0.4735, 0.673], ["O", "2i", 0.2386, 0.9429, 0.1413], ["O", "2i", 0.2887, 0.8091, 0.9312], ["O", "2i", 0.3133, 0.9209, 0.6106], ["O", "2i", 0.3223, 0.4602, 0.3117], ["O", "2i", 0.3296, 0.3507, 0.1544], ["O", "2i", 0.3513, 0.8688, 0.7706], ["O", "2i", 0.38, 0.66, 0.4199], ["O", "2i", 0.4423, 0.7462, 0.2601]], "relaxed_in": "r²SCAN", "starting_structure": "a measured one from the Crystallography Open Database"}, "ground_state": {"method": "r²SCAN", "program": "dft", "energy_above_hull_meV_per_atom": 0, "magnetic_order": "none"}, "notes_on_the_results": {"notes": ["Every transition is moved up by 1.29 eV, which makes the least direct gap 4.55 eV, as in HSE06. That is also its band gap.", "The transition across r²SCAN's least direct gap, at Γ, is forbidden or nearly so: its Kane energy 2|p|²/m is under 0.01 eV. The first transition at that point whose mean Kane energy is 1 eV or more lies 1.68 eV higher.", "Some polarisation reaches 1 per μm at 4.56 eV, and at 4.84 eV all of them do, a spread of 0.28 eV. The first polarisation lies at 45° from c and the last at 28° from b, 83° apart.", "Up to 12 eV, the mean ε₂, smoothed by 0.1 eV, has peaks of 1.6 at 5.0 eV, 1.3 at 6.4 eV and 0.99 at 8.4 eV."]}, "run_times": {"this_property": ["HSE06 single point with band energies (40 atoms, 12 k-points, bands at 9 k-points): 44 s on 32 vCPUs (AMD EPYC).", "r²SCAN single point with independent-particle optics, 2 runs (40 atoms, 30 k-points): 30 s (1 k-point for the optics, 76 empty bands) and 12 min (141 empty bands, k·p interpolation between the k-points) on 16 vCPUs (AMD EPYC).", "Together these used 3.6 vCPU-hours."]}}